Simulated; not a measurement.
{"formula": "CuVO3", "space_group": "Cm", "property": "spin–orbit splittings at the band edges", "method": {"name": "r²SCAN with spin–orbit coupling", "program": "dft", "known_error": "In our tests on 11 semiconductors with no atom heavier than tellurium, r²SCAN's split-off energies were typically 5% under the measured ones (in Carrier and Wei, arXiv:cond-mat/0403409), while its gaps are usually too narrow, and its spin splittings have had only one test against measurement (Sakano et al., arXiv:1205.3005)."}, "notes": ["The bands, and so the gap, were made self-consistent with spin–orbit coupling, with no atom moved.", "Coordinates of k are in the reciprocal axes of the conventional cell.", "The remaining notes are on the crystal's structure and ground state.", "r²SCAN binds monovalent Cu in oxides too weakly against divalent Cu and the metal, by about 0.1 eV for each Cu atom in our test against measurement. So it makes Cu₂O unstable against CuO and Cu, though the real one is stable.", "r²SCAN puts Cu's and Ag's filled d levels too high, so such a compound's gap is typically 0.8 to 1.5 eV too narrow, and can close."], "caution": "The crystal's structure or ground state is in some doubt; see the notes after the results.", "structure": {"cell": {"a": 10.752, "b": 3.154, "c": 4.586, "beta": 110.37}, "sites": [["Cu", "2a", 0, 0, 0], ["V", "2a", 0.3313, 0, 0.3784], ["O", "2a", 0.1842, 0, 0.1037], ["O", "2a", 0.4471, 0, 0.2086], ["O", "2a", 0.853, 0, 0.5942]], "relaxed_in": "r²SCAN", "starting_structure": "a calculated one from the Materials Project"}, "values": {"r²SCAN_gap_without_the_coupling_eV": 1.01, "r²SCAN_gap_with_the_coupling_eV": 0.95, "valence_top_at": "near k = (1, 0.25, −0.5)", "conduction_bottom_at": "near k = (0.28, 0.42, −0.28)", "valence_spin_splitting_meV": 52, "conduction_spin_splitting_meV": 42}, "ground_state": {"method": "r²SCAN", "program": "dft", "energy_above_hull_meV_per_atom": 49, "magnetic_order": "none"}, "notes_on_the_results": {"notes": ["Without the coupling, neither edge is a threefold level that lies clear of the other bands, so no split-off energy is given.", "Spins at the valence edge: the band's two branches lie 52 meV apart, with their spins roughly along [1 0 3]. The edge is a valley away from the k-points at which time reversal makes them meet, so it has no linear coefficient. Of such points the band comes nearest to the edge at the zone-boundary point k = (1, 0, −0.5), 169 meV lower, near which its branches part by 2αk, with α of 0.40 eV Å roughly along [1 0 1], 0.10 along [0 1 0], and next to nothing at right angles to both.", "Spins at the conduction edge: the band's two branches lie 42 meV apart. The edge is a valley away from the k-points at which time reversal makes them meet, so it has no linear coefficient. Of such points the band comes nearest to the edge at the zone-boundary point k = (0.5, 0.5, −0.5), 126 meV higher, near which its branches part by 2αk, with α of 0.22 eV Å roughly along [0 1 0] and next to nothing across it.", "The remaining notes are on the crystal's structure and ground state.", "The crystal lies 49 meV per atom above another structure of this formula, one from the Materials Project in space group R-3."]}, "run_times": {"this_property": ["r²SCAN+SOC single point with band energies (5 atoms, 135 k-points, with a search for the band edges over many further k-points): 9 s on 16 vCPUs (AMD EPYC)."]}}